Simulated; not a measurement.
{"formula": "TaSi2", "space_group": "I4/mmm", "property": "electric field gradients and quadrupole couplings", "method": {"name": "r²SCAN", "program": "dft", "known_error": "In our tests on 74 crystals, 83 quadrupole couplings of various elements lay typically 10% from the measured ones, and within 25% four times in five, though small ones can be far off."}, "notes": ["The gradients are for atoms at rest. Vzz is the tensor's principal value of largest size. A coupling is the size of eQVzz/h, for the isotope's tabulated quadrupole moment Q (Stone, IAEA, INDC(NDS)-0833, 2021).", "Spin–orbit coupling is left out, which can move the gradients at and beside Ta. In our tests it moved some heavy elements' by next to nothing, and Bi's in Bi₂Se₃ by over half."], "caution": "Some of these results are doubtful; see the notes after them.", "structure": {"cell": {"a": 3.267, "c": 8.153}, "sites": [["Ta", "2a", 0, 0, 0], ["Si", "4e", 0, 0, 0.3317]], "relaxed_in": "r²SCAN", "starting_structure": "a calculated one from the Alexandria database"}, "values": {"sites": {"Ta": {"Vzz_1e21_V_per_m2": -3.68, "asymmetry": 0.0, "Vzz_axis": "along c (towards a neighbouring Si)", "isotope": "181Ta", "quadrupole_coupling_size_MHz": 282, "highest_NQR_line_MHz": 60.5}, "Si": {"Vzz_1e21_V_per_m2": -0.47, "asymmetry": 0.0}}}, "ground_state": {"method": "r²SCAN", "program": "dft", "energy_above_hull_meV_per_atom": 82, "magnetic_order": "none"}, "notes_on_the_results": {"notes": ["By Löwdin's projections, Ta's d orbitals hold 4.37 electrons, and dxy + dx²−y² − (dxz + dyz)/2 − dz² is −0.02, with z along the axis of Vzz. These counts move charge from anions to cations, so they compare only between sites with like neighbours, and to about 0.03 electron. A positive imbalance makes Vzz more positive, but uneven p orbitals, which aren't counted, often outweigh it.", "At Si, a coarser mesh of k-points may change the gradient by up to a quarter, or by 0.04 × 10²¹ V/m² where it is small.", "The remaining notes are on the crystal's structure and ground state.", "The crystal lies 82 meV per atom above another structure of this formula, a measured one (COD 1532207) in space group P6_422."]}, "run_times": {"this_property": ["r²SCAN single point with electric field gradients (3 atoms, 23,328 k-points): 9 s on 16 vCPUs (AMD EPYC).", "r²SCAN single point with electric field gradients (3 atoms, 9,000 k-points): 9 s on 4 vCPUs (AMD EPYC).", "r²SCAN single point (3 atoms, 4,800 k-points): 7 s on 4 vCPUs (AMD EPYC).", "Together these used 3.5 vCPU-minutes."]}}